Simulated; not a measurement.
{"formula": "Ag2HgSnTe2S2", "space_group": "Fmm2", "property": "surface energy and work function", "of": {"face": "(0 1 0)", "terminations": ["HgSnS2, with Ag2Te2 at 2.22 Å beneath it as cut", "Ag2Te2, with HgSnS2 at 2.22 Å beneath it as cut"]}, "method": {"name": "r²SCAN+rVV10 on a slab", "program": "dft", "known_error": "In our r²SCAN tests, work functions were 0.2 eV too low on average and up to 0.7 (37 faces of 16 crystals), and five elements' mean surface energies within 21% of measurement; compounds' are untested."}, "notes": ["The surface stress is rough: in our test on one face of a metal, it went from 0.8 to 1.9 N/m with the mesh and the thickness.", "The cut breaks 3.9 Ag–S (2.51 Å), 1.9 Hg–Te (2.79 Å) and 1.9 Sn–Te (2.75 Å) bonds per nm², for the two new faces together.", "The slab's two sides differ, so its energy and stress are their means, and any pair of numbers is in the order of the terminations.", "The slab is bare and stoichiometric. A learned potential (PET-OMat) chose its cut and starting positions, from which r²SCAN+rVV10 relaxed it, with its middle held. A reconstruction may have been missed, and no other thickness was tried.", "The values leave out spin–orbit coupling.", "The remaining notes are on the crystal's structure and ground state.", "r²SCAN+rVV10 puts Cu's and Ag's filled d levels too high, so such a compound's gap is typically 0.6 to 1.1 eV too narrow, and can close."], "caution": "Some of these results are doubtful; see the notes after them.", "structure": {"cell": {"a": 8.416, "b": 8.862, "c": 12.253}, "sites": [["Ag", "8b", 0.25, 0.25, 0], ["Hg", "4a", 0, 0, 0.2178], ["Sn", "4a", 0, 0, 0.7135], ["Te", "8c", 0, 0.2448, 0.8508], ["S", "8d", 0.2366, 0, 0.5963]], "relaxed_in": "r²SCAN+rVV10", "starting_structure": "a calculated one from the Open Quantum Materials Database", "slab": {"atoms": 24, "thickness_A": 13.3, "surface_cell": {"a": 7.43, "b": 7.43, "gamma": 111.0}}}, "values": {"mean_surface_energy_J_per_m2": 0.41, "work_function_eV": [5.3, 5.25], "mean_tensile_surface_stress_averaged_over_directions_N_per_m": 1.1, "outer_atoms_move_out_from_slab_middle_A": [{"Hg": -0.2, "Sn": 0.4, "S": -0.03}, {"Te": {"least": 0.01, "greatest": 0.47}, "Ag": -0.75}]}, "ground_state": {"method": "r²SCAN+rVV10", "program": "dft", "energy_above_hull_meV_per_atom": 80, "magnetic_order": "none"}, "notes_on_the_results": {"notes": ["Relaxing moves Ag atoms by up to 1.1 Å, so the values are of a face that has rearranged, and may no longer end as it was cut."]}, "run_times": {"this_property": ["The learned potential PET-OMat, first guess at the structure, which DFT may not use (8 atoms): 12 s on 4 vCPUs (AMD EPYC).", "The learned potential PET-OMat, screening and relaxations of candidate slabs, 3 runs (at most 112 atoms): from 40 s (1 face) to 4.7 min (13 faces) on 16 vCPUs, summing to 6.3 min.", "r²SCAN+rVV10 relaxation in a fixed cell, 5 runs (cell with vacuum): from 54 s (24 atoms, 25 k-points, 9 steps) to 6.2 min (48 atoms, 18 k-points, 9 steps) on 16 vCPUs, summing to 13 min.", "r²SCAN+rVV10 single point, 9 runs: from 18 s (8 atoms, 891 k-points) to 4.8 min (48 atoms, 40 k-points, cell with vacuum) on 16 vCPUs, summing to 14 min.", "r²SCAN+rVV10 single point with band energies (48 atoms, 40 k-points, bands at 17 k-points, cell with vacuum): 5.5 min on 16 vCPUs (Intel Xeon).", "Together these used 10 vCPU-hours.", "These runs were for 5 cuts of its faces together."]}}